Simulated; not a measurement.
{"material": "amorphous SiO₂/largely crystalline HfO₂ with an oxide layer of 50% Al and 50% Hg", "family": "dipole layers between amorphous silica and largely crystalline hafnia", "design": {"dopant": "Hg", "codopant": "Al", "share": 50}, "added_cations_1e14_per_cm2": {"Al": 3.63, "Hg": 3.63}, "method": "Learned potentials made this structure. NEP89 quenched the two films, and PET-MAD relaxed them, and then, with every mass set to 25 u, melted the middle of the stack at 5000 K, held it at 3200 K for 4.5 ps, cooled it to 1400 K in 9 ps and then to 100 K, and relaxed it. r²SCAN at 500 eV (PAW, Γ point, dipole correction) then relaxed it for up to 12 steps, towards 0.12 eV/Å. Atoms tagged 0 stayed where the potentials put them, and those tagged 2 moved as one body. The undoped stacks' and crystalline oxides' values were calculated beforehand in the DFT code, with the same PAW files. A threshold shift is the vacuum step of a blank, which is the same stack with a layer of HfO₂, less this stack's.", "check_against_measurements": "This method missed its check: for six elements, differences between mean shifts were 0.32 V off, where 0.25 was allowed and predicting no change gives 0.44. That supports a large change's direction, and not its size. The other quantities are unchecked. Measured with Al alone, in other stacks: +40 mV for each 10¹⁴/cm² (Suarez-Segovia et al., IEEE Electron Device Letters), and +0.12 V for 0.56 nm of its oxide (Zheng et al., IEEE Transactions on Electron Devices, 2022). No measured shift was compared for Hg.", "limits": "There is no silicon channel, gate metal or fixed charge, and the layer was put at the interface by hand. The potentials have no explicit long-range electrostatics. PET-MAD's energies favour large dipoles more than r²SCAN's do, so it probably exaggerates differences between layers. The slab's free faces can set its gap. The melt's height is fixed by an assumed volume for each oxide, which the added thickness mostly repeats.", "note": "This is one small glass. Its step scatters from glass to glass by 0.6 to 1.2 V, depending on the layer, so only the mean of many is a prediction. A state's shares are as the DFT code divides it among the atoms, and another division would give other shares.", "zero_of_the_shifts": "The blank only adds HfO₂ to HfO₂, which should shift nothing, yet its vacuum step lies 0.26 ± 0.05 V from that of the stack with no layer, for an unknown cause. So the zero of these shifts is unsure by about that much, and those from the blank were mostly more negative than the measured ones.", "threshold_shift_of_all_cells_V": {"mean": -0.323, "standard_error": 0.075, "cells": 103, "mean_from_the_stack_with_no_layer": -0.052}, "r2SCAN": {"vacuum_step_hafnia_less_silica_eV": -1.201, "slab_gap_eV": 1.397, "highest_filled_state_shares": {"O": 0.94, "Si": 0.0, "Hf": 0.05, "Hg": 0.01, "Al": 0.0}, "lowest_empty_state_shares": {"O": 0.44, "Si": 0.02, "Hf": 0.03, "Hg": 0.51, "Al": 0.01}, "threshold_shift_V": -0.654, "largest_force_left_eV_per_angstrom": 0.793, "dopants": {"Al": {"effective_coordination_number": 3.99, "oxygen_bond_angstrom": 1.774, "share_of_its_oxygens_on_Si": 0.46, "share_of_its_oxygens_on_Hf": 0.46}, "Hg": {"effective_coordination_number": 3.04, "oxygen_bond_angstrom": 2.167, "share_of_its_oxygens_on_Si": 0.36, "share_of_its_oxygens_on_Hf": 0.55}}, "Si_O_Si_bridges": 45, "oxygens_on_one_Si": 7, "O_O_bonds": 0}, "structure_from_the_learned_potentials": {"cell_angstrom": [10.5, 10.5, 29.0], "elements": "O O O O O O O O O O Si O O Si O Si O Si Si Si O O Si O Si Si O O O O O O O O O Si Si Si Si O O O O Si Si Si Si O O O O O O Si O Si Si Si O Si Si O O O Si O O O O O O O Hf O O Hf O O O Hf Hf O Hf O Hf Hf Hf Hf O Hf O O Hf O O O Hf Hf Hf O O O O O O O O O O O O Hf Hf O Hf Hf O O O Hf O O Hf O O O O O Hf O O O O O O Hf O O Hf O O O O Hf Hg O O Al O Hg Hg O Al O O O Hg Al Al O O O", "tags": "000000101001100110010111001110000001011111110011010100101011101010111111111211222211112211212122112222211112221211221211111121212122122122112222111111111111111111", "positions_angstrom": [[5.554, 1.892, 6.412], [6.562, 4.452, 5.903], [10.26, 9.547, 7.849], [0.335, 1.472, 8.968], [4.855, 10.169, 7.776], [3.696, 0.195, 5.435], [9.265, 4.679, 12.657], [0.95, 10.071, 5.522], [1.789, 9.354, 12.7], [6.982, 8.707, 7.877], [5.445, 3.518, 6.706], [3.21, 7.492, 13.532], [4.622, 1.32, 11.511], [2.313, 3.588, 6.339], [0.058, 5.784, 8.114], [3.948, 7.051, 10.123], [1.833, 5.691, 12.246], [0.138, 5.9, 6.5], [1.889, 1.726, 8.571], [3.213, 8.634, 12.403], [4.656, 7.613, 8.681], [2.924, 5.842, 9.794], [2.271, 6.162, 13.747], [8.535, 4.209, 9.491], [2.177, 0.62, 5.895], [10.296, 10.442, 9.177], [8.11, 3.135, 14.48], [3.126, 7.215, 17.978], [8.605, 2.185, 12.021], [8.821, 9.131, 5.818], [3.919, 3.954, 6.248], [5.776, 3.847, 8.296], [0.394, 7.495, 6.15], [2.238, 0.575, 7.504], [6.264, 9.827, 5.636], [5.472, 10.435, 11.533], [7.304, 8.705, 6.263], [3.085, 2.0, 11.423], [9.861, 5.2, 9.566], [9.548, 7.284, 13.276], [8.846, 0.228, 9.966], [6.247, 4.836, 10.5], [3.127, 8.261, 10.818], [2.093, 4.888, 10.858], [7.601, 5.665, 6.346], [6.919, 4.729, 9.1], [8.571, 0.628, 11.548], [4.607, 9.489, 12.568], [7.612, 5.646, 7.968], [4.886, 6.614, 11.4], [9.173, 5.46, 5.899], [8.406, 1.217, 19.797], [2.057, 3.175, 7.887], [10.387, 9.056, 6.306], [0.773, 9.778, 10.284], [5.102, 0.3, 6.292], [5.961, 5.495, 11.95], [5.566, 8.991, 8.642], [0.663, 4.458, 10.22], [0.883, 10.341, 11.813], [9.189, 3.17, 13.211], [7.103, 7.134, 5.809], [5.527, 4.36, 12.989], [1.957, 2.213, 5.473], [8.923, 6.215, 12.262], [1.336, 4.87, 5.989], [5.665, 9.6, 10.135], [7.28, 6.341, 12.384], [3.009, 3.609, 11.142], [9.417, 6.365, 10.669], [2.882, 1.545, 9.799], [7.049, 0.138, 11.992], [1.428, 3.054, 18.042], [1.634, 0.671, 15.072], [6.492, 6.874, 17.887], [1.37, 7.218, 22.032], [4.829, 7.004, 19.924], [1.359, 1.738, 19.878], [8.369, 5.853, 23.508], [10.12, 4.554, 23.137], [4.872, 1.969, 22.035], [4.872, 5.85, 23.504], [1.264, 8.07, 18.1], [8.366, 7.015, 19.803], [5.037, 3.112, 17.902], [8.344, 7.881, 17.848], [6.618, 9.802, 23.134], [6.622, 4.557, 23.135], [9.747, 9.437, 18.142], [6.523, 0.517, 19.337], [6.618, 8.33, 21.742], [3.651, 9.75, 17.508], [1.369, 1.968, 22.036], [4.901, 1.779, 19.903], [1.368, 8.658, 23.557], [8.368, 0.6, 23.512], [4.996, 8.274, 18.339], [10.257, 0.458, 19.393], [10.118, 9.804, 23.135], [3.121, 3.079, 21.751], [10.12, 3.08, 21.749], [8.367, 8.659, 23.554], [4.873, 3.41, 23.562], [1.712, 3.224, 15.894], [1.391, 6.984, 19.915], [10.125, 4.049, 17.846], [3.18, 2.528, 13.394], [4.866, 0.6, 23.507], [10.12, 8.329, 21.745], [3.12, 8.331, 21.745], [6.13, 1.459, 17.651], [8.369, 7.218, 22.03], [3.115, 5.681, 19.415], [10.201, 6.789, 17.988], [4.869, 7.218, 22.03], [3.121, 4.554, 23.137], [1.535, 9.715, 19.271], [1.37, 5.849, 23.506], [8.99, 0.115, 15.237], [6.686, 5.422, 19.38], [8.696, 7.486, 15.948], [1.409, 4.426, 19.604], [10.034, 5.396, 19.472], [3.167, 1.904, 17.96], [8.371, 3.411, 23.562], [0.176, 1.377, 17.618], [10.117, 5.801, 21.55], [4.603, 3.453, 15.854], [8.37, 1.967, 22.037], [0.714, 8.551, 16.089], [1.369, 3.407, 23.565], [3.112, 0.552, 21.551], [4.815, 4.475, 19.513], [3.12, 5.803, 21.551], [10.115, 0.551, 21.552], [3.228, 0.449, 19.334], [4.869, 8.658, 23.558], [6.617, 0.552, 21.551], [0.145, 10.482, 16.115], [4.845, 9.718, 19.746], [1.367, 0.599, 23.509], [6.621, 5.802, 21.547], [6.622, 3.08, 21.748], [3.118, 9.805, 23.135], [7.19, 0.82, 14.836], [9.841, 10.447, 12.345], [3.291, 5.142, 14.456], [10.158, 7.383, 14.948], [8.361, 4.454, 19.868], [4.179, 0.354, 15.803], [8.851, 3.669, 16.309], [0.121, 2.713, 13.716], [3.062, 4.329, 15.933], [3.013, 4.546, 17.662], [5.326, 1.43, 14.367], [1.68, 1.253, 11.935], [6.136, 8.312, 15.0], [1.665, 2.268, 14.33], [4.724, 3.18, 14.042], [6.702, 4.16, 17.799], [1.038, 6.313, 14.763], [6.884, 9.343, 18.236]]}, "structure_after_r2SCAN": {"cell_angstrom": [10.5, 10.5, 29.0], "elements": "O O O O O O O O O O Si O O Si O Si O Si Si Si O O Si O Si Si O O O O O O O O O Si Si Si Si O O O O Si Si Si Si O O O O O O Si O Si Si Si O Si Si O O O Si O O O O O O O Hf O O Hf O O O Hf Hf O Hf O Hf Hf Hf Hf O Hf O O Hf O O O Hf Hf Hf O O O O O O O O O O O O Hf Hf O Hf Hf O O O Hf O O Hf O O O O O Hf O O O O O O Hf O O Hf O O O O Hf Hg O O Al O Hg Hg O Al O O O Hg Al Al O O O", "tags": "000000101001100110010111001110000001011111110011010100101011101010111111111211222211112211212122112222211112221211221211111121212122122122112222111111111111111111", "positions_angstrom": [[5.554, 1.892, 6.412], [6.562, 4.452, 5.903], [10.26, 9.547, 7.849], [0.335, 1.472, 8.968], [4.855, 10.169, 7.776], [3.696, 0.195, 5.435], [9.036, 4.74, 12.492], [0.95, 10.071, 5.522], [1.796, 9.433, 12.635], [6.982, 8.707, 7.877], [5.445, 3.518, 6.706], [3.168, 7.562, 13.453], [4.727, 1.364, 11.357], [2.313, 3.588, 6.339], [0.058, 5.784, 8.114], [3.894, 7.092, 10.061], [1.857, 5.737, 12.042], [0.138, 5.9, 6.5], [1.889, 1.726, 8.571], [3.197, 8.693, 12.324], [4.656, 7.613, 8.681], [2.882, 5.909, 9.646], [2.352, 6.148, 13.527], [8.512, 4.142, 9.456], [2.177, 0.62, 5.895], [10.296, 10.442, 9.177], [8.043, 3.081, 14.264], [3.327, 7.114, 17.428], [8.486, 2.212, 11.818], [8.821, 9.131, 5.818], [3.919, 3.954, 6.248], [5.776, 3.847, 8.296], [0.394, 7.495, 6.15], [2.238, 0.575, 7.504], [6.264, 9.827, 5.636], [5.488, 10.446, 11.492], [7.304, 8.705, 6.263], [3.154, 2.062, 11.305], [9.825, 5.158, 9.473], [9.662, 7.356, 12.997], [8.819, 0.188, 9.915], [6.345, 5.099, 10.469], [3.104, 8.329, 10.746], [2.086, 4.904, 10.668], [7.601, 5.665, 6.346], [6.919, 4.729, 9.1], [8.566, 0.641, 11.459], [4.606, 9.524, 12.532], [7.612, 5.646, 7.968], [4.782, 6.659, 11.397], [9.173, 5.46, 5.899], [8.573, 1.221, 19.243], [2.057, 3.175, 7.887], [10.387, 9.056, 6.306], [0.774, 9.797, 10.284], [5.102, 0.3, 6.292], [5.958, 5.659, 11.906], [5.566, 8.991, 8.642], [0.614, 4.442, 10.175], [0.899, 10.432, 11.77], [9.085, 3.207, 12.99], [7.103, 7.134, 5.809], [5.707, 4.41, 12.852], [1.957, 2.213, 5.473], [8.907, 6.268, 12.056], [1.336, 4.87, 5.989], [5.714, 9.579, 10.138], [7.266, 6.635, 12.321], [3.051, 3.65, 10.893], [9.336, 6.389, 10.491], [2.893, 1.47, 9.777], [7.11, -0.01, 12.017], [1.591, 3.029, 17.558], [1.551, 0.717, 14.631], [6.66, 6.888, 17.334], [1.565, 7.243, 21.484], [5.021, 7.014, 19.373], [1.549, 1.73, 19.325], [8.565, 5.877, 22.96], [10.315, 4.578, 22.589], [5.068, 1.994, 21.487], [5.068, 5.874, 22.956], [1.545, 8.078, 17.57], [8.558, 7.081, 19.257], [5.172, 3.095, 17.495], [8.48, 7.936, 17.408], [6.813, 9.826, 22.586], [6.818, 4.581, 22.587], [9.869, 9.499, 17.61], [6.702, 0.517, 18.816], [6.814, 8.354, 21.194], [3.656, 9.601, 16.966], [1.564, 1.992, 21.488], [5.086, 1.783, 19.325], [1.564, 8.683, 23.009], [8.563, 0.624, 22.963], [5.143, 8.242, 17.826], [10.416, 0.472, 18.901], [10.313, 9.828, 22.587], [3.316, 3.103, 21.202], [10.316, 3.104, 21.201], [8.562, 8.683, 23.006], [5.069, 3.434, 23.013], [1.865, 3.218, 15.429], [1.562, 6.994, 19.331], [10.377, 4.12, 17.328], [3.279, 2.588, 13.074], [5.062, 0.624, 22.959], [10.315, 8.353, 21.197], [3.315, 8.355, 21.197], [6.311, 1.441, 17.103], [8.565, 7.242, 21.482], [3.304, 5.635, 18.92], [10.378, 6.858, 17.358], [5.064, 7.242, 21.482], [3.316, 4.578, 22.589], [1.684, 9.705, 18.754], [1.566, 5.873, 22.957], [8.865, -0.145, 14.927], [6.863, 5.438, 18.853], [8.736, 7.554, 15.41], [1.597, 4.428, 19.102], [10.267, 5.47, 18.92], [3.323, 1.806, 17.398], [8.566, 3.435, 23.013], [0.268, 1.416, 17.116], [10.312, 5.825, 21.001], [4.768, 3.39, 15.444], [8.565, 1.991, 21.488], [0.854, 8.596, 15.578], [1.565, 3.432, 23.016], [3.308, 0.576, 21.002], [5.013, 4.474, 19.067], [3.315, 5.827, 21.002], [10.311, 0.576, 21.003], [3.366, 0.431, 18.84], [5.065, 8.682, 23.01], [6.812, 0.576, 21.002], [0.133, 10.48, 15.708], [5.001, 9.723, 19.168], [1.562, 0.623, 22.961], [6.817, 5.826, 20.999], [6.818, 3.105, 21.199], [3.314, 9.829, 22.587], [7.135, 0.94, 14.882], [9.845, 10.536, 12.298], [3.466, 5.171, 14.105], [10.376, 7.321, 14.701], [8.578, 4.532, 19.257], [4.094, 0.322, 15.345], [8.899, 3.735, 16.013], [0.065, 2.857, 13.411], [3.242, 4.264, 15.508], [3.25, 4.432, 17.229], [5.332, 1.331, 13.962], [1.674, 1.366, 11.895], [7.82, 8.603, 13.686], [1.642, 2.297, 13.878], [4.897, 3.105, 13.708], [6.833, 4.141, 17.303], [1.102, 6.134, 14.541], [7.026, 9.357, 17.677]]}, "run_times": ["melt and quench of 2 cells with the learned potential PET-MAD, 64 runs (162 atoms): 2,296 to 6,358 s each on 4 vCPUs (AMD EPYC, Intel Xeon).", "r²SCAN relaxation, 126 runs (162 atoms): 115 to 1,462 s each on 16 vCPUs (AMD EPYC, Intel Xeon).", "HSE06 single point, 4 runs (162 atoms): 617 to 666 s each on 16 vCPUs (AMD EPYC)."]}